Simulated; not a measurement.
{"formula": "MgB2", "space_group": "P6/mmm", "property": "relaxed structure and ground state", "method": {"name": "PBE0", "program": "dft", "in_general": "The crystal is relaxed with density functional theory in a plane-wave PAW code, using PBE0, a hybrid functional with a quarter of exact exchange, with spin. DFT starts from a learned potential's guess (PET-MAD or PET-OMat) where that lies near the starting structure, and from the starting structure too where the guess goes far. A few collinear magnetic orders are tried wherever a moment survives, and the relaxation keeps the starting symmetry unless such an order lowers it. All this is at 0 K, for perfectly ordered crystals, without zero-point energy, spin–orbit coupling, a Hubbard U or long-range dispersion forces. Here r²SCAN relaxes each crystal first and searches its magnetic orders. PBE0 then relaxes it again on a coarser k-mesh, and its energy is corrected to the usual mesh by the change that r²SCAN shows between the two. In HSE06, where we tested it, that leaves an error of about 2 meV per atom in an insulator, and up to 20 in a metal. Where both functionals give a crystal no moments and a gap of over 0.15 eV, and r²SCAN shows that the coarser mesh displaces its structure, that is corrected in the same way."}, "notes": ["PBE0 began from r²SCAN's result, and ran on a coarser k-mesh. Its energy is corrected to the usual mesh by the change that r²SCAN shows between the two, which in a metal leaves it uncertain by 5 to 20 meV per atom."], "values": {"volume_Å3_per_atom": 9.52, "density_g_per_cm3": 2.67, "formation_energy_eV_per_atom": -0.115, "band_gap_eV": 0.0, "magnetic_order": "none"}, "structure": {"cell": {"a": 3.074, "c": 3.49}, "sites": [["Mg", "1a", 0, 0, 0], ["B", "2d", "1/3", "2/3", 0.5]], "relaxed_in": "PBE0", "starting_structure": "a measured one from the Crystallography Open Database", "before_relaxation": {"space_group": "P6/mmm", "cell": {"a": 3.085, "c": 3.523}, "sites": [["Mg", "1a", 0, 0, 0], ["B", "2d", "1/3", "2/3", 0.5]]}}, "measured": ["Measured at an unlisted temperature: a = 3.085 Å and c = 3.523 Å (J. Appl. Chem. USSR, engl. trans. 44, 970, 1971; COD 1000026). The relaxed volume is 1.6% smaller."], "notes_on_the_results": {"notes": ["Relaxed MgB₂: space group P6/mmm, 3 atoms in the primitive cell, 9.52 Å³ per atom, 2.67 g/cm³", "Neighbours: Mg has 12 B at 2.49 Å and 6 Mg at 3.07 Å. B has 3 B at 1.77 Å and 6 Mg at 2.49 Å.", "Formation energy: −0.115 eV per atom, from hcp Mg (space group P6_3/mmc) and α-rhombohedral B (space group R-3m).", "Magnetism: no moments.", "r²SCAN had relaxed the crystal to 9.55 Å³ per atom.", "Band gap (PBE0): none, so it is a metal."]}, "run_times": {"this_calculation": ["r²SCAN single point, 5 runs (3 atoms): from 1 s (1,440 k-points, light settings) to 3 s (9,196 k-points) on 4 vCPUs (Intel Xeon), summing to 9 s.", "r²SCAN relaxation (3 atoms, 1,584 k-points, 5 steps): 4 s on 4 vCPUs (Intel Xeon).", "r²SCAN relaxation (3 atoms, 9,196 k-points, 5 steps): 31 s on 16 vCPUs (Intel Xeon).", "PBE0 relaxation (3 atoms, 900 k-points, 4 steps): 42 s on 16 vCPUs (Intel Xeon).", "Together these used 20 vCPU-minutes."]}}